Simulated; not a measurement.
{"formula": "SrSc3(BO3)4", "space_group": "R32", "property": "magnetic moments under pressure", "method": {"name": "r²SCAN, from cells of slightly less and more volume with the shape and atoms relaxed, at 0 K", "program": "dft", "known_error": "In our tests of r²SCAN on three strongly magnetic metals, the net moment's fall with pressure was within 12% of the measured one in two of them, but three times too small in YFe₂, and in 29 crystals whose d ln m/d ln V was 1 or more, another meta-GGA found no magnetic order in half, and typically differed by a factor of two in the rest."}, "notes": ["The remaining notes are on the crystal's structure and ground state.", "Without a U, r²SCAN can turn an insulating oxide or halide with moments into a metal.", "r²SCAN can give a metal moments that are too large, or that the real one lacks, and can choose the wrong order."], "caution": "The crystal's structure or ground state is in some doubt; see the notes after the results.", "values": {"log_moment_slope_with_log_volume": 0.22, "hydrostatic_bulk_modulus_GPa": 131}, "structure": {"cell": {"a": 9.84, "c": 8.083}, "sites": [["Sr", "3a", 0, 0, 0], ["Sc", "9d", 0.5512, 0, 0], ["B", "3b", 0, 0, 0.5], ["B", "9e", 0.4467, 0, 0.5], ["O", "9e", 0.5871, 0, 0.5], ["O", "9e", 0.8603, 0, 0.5], ["O", "18f", 0.023, 0.2179, 0.1884]], "relaxed_in": "r²SCAN", "starting_structure": "a calculated one from the Alexandria database"}, "ground_state": {"method": "r²SCAN", "program": "dft", "energy_above_hull_meV_per_atom": 40, "magnetic_order": "ferromagnetic", "kind_of_order_is_decided_in_this_method": false}, "notes_on_the_results": {"notes": ["With 2% less and more volume (steps of 0.02 in ln V), and the shape and atoms relaxed, in the same magnetic order, the pressure changes by +2.73 and −2.51 GPa, which is a bulk modulus of 131 GPa. Each 1% of volume changes a by 0.17% and c by 0.65%.", "The integral of the spin density's size, which is 0.06 μB per atom, changes by −0.45% when squeezed and by +0.43% when stretched, so d ln m/d ln V is 0.22. The net moment changes by −0.001 and 0.000 μB per formula unit.", "The remaining notes are on the crystal's structure and ground state.", "The magnetic order is undecided, since the lowest states are too close to rank with confidence.", "The ground state's Fermi level lies about 0.3 eV below a gap of about 4.9 eV, with 1 hole between them for every 20 atoms. A functional without exact exchange, or a high symmetry, can spread out a carrier that the real crystal traps."]}, "run_times": {"this_property": ["r²SCAN relaxation in a fixed cell, 5 runs (20 atoms, 448 k-points, spin-polarised): from 34 s (3 steps) to 75 s (4 steps) on 16 vCPUs (Intel Xeon), summing to 4.3 min."]}}